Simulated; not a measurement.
{"formula": "Ca3Mn2O7", "space_group": "Cmc2_1", "property": "pair of antisites", "of": {"defect": "Ca and Mn on each other's sites", "charge": 0}, "method": {"name": "r²SCAN+U (U = 1.7 eV on Mn) supercell, relaxed in a fixed cell", "program": "dft", "known_error": "It wasn't checked against measurement; in our tests larger cells changed it by up to 0.52 eV, and may change it by more where the two atoms aren't neighbours or leave their sites."}, "notes": ["Two nearby atoms of unlike elements, from among Ca and Mn, were exchanged in an antiferromagnetic supercell of 96 atoms that repeats every 10.5 Å, and all atoms were relaxed in the fixed cell.", "Only the neutral defect was calculated, though in a crystal with a gap a charged one may cost less.", "An element's sites are numbered in the order in which the structure lists them.", "The remaining notes are on the crystal's structure and ground state.", "In our tests on oxides, the gap in r²SCAN with a U missed measured ones by 0.5 eV on average, and was about as often too wide as too narrow.", "r²SCAN+U can choose the wrong magnetic order, or give one to a crystal that really has none."], "caution": "Some of these results are doubtful; see the notes after them.", "values": {"energy_to_exchange_two_nearby_atoms_eV": 3.95}, "structure": {"cell": {"a": 19.328, "b": 5.244, "c": 5.243}, "sites": [["Ca", "4a", 0, 0.253, 0], ["Ca", "8b", 0.1866, 0.2562, 0.9436], ["Mn", "8b", 0.098, 0.2492, 0.4688], ["O", "4a", 0, 0.1929, 0.46], ["O", "8b", 0.0866, 0.4618, 0.7574], ["O", "8b", 0.108, 0.0373, 0.1822], ["O", "8b", 0.1955, 0.2913, 0.4743]], "relaxed_in": "r²SCAN+U (U = 1.7 eV on Mn)", "starting_structure": "a measured one from the Crystallography Open Database"}, "ground_state": {"method": "r²SCAN+U", "program": "dft", "energy_above_hull_meV_per_atom": 5, "magnetic_order": "antiferromagnetic"}, "notes_on_the_results": {"notes": ["The cheapest pair is Ca2–Mn (3.02 Å), whose exchange takes 3.95 eV.", "The mean distance to the atoms that were nearest to each site goes from 2.37 to 1.99 Å with Mn on Ca2's site (5 O, which end at 1.82 to 2.24 Å) and from 1.89 to 2.17 Å with Ca on Mn's site (6 O, which end at 2.08 to 2.35 Å). The distances that shorten by 0.4 Å or more, to under 3.6 Å, are 1 Mn–O from 2.47 to 1.82 Å, 1 Mn–O from 2.56 to 1.96 Å, 1 Mn–O from 2.42 to 1.97 Å, 1 Ca–O from 4.15 to 3.28 Å, 1 Ca–O from 4.34 to 3.39 Å, 2 O–O from 3.40 to 2.71 Å and 7 more, which may include new bonds. In all, 2 O move by 0.7 to 0.9 Å.", "The exchanged atoms' moments: Mn +2.6 μB, against +2.5 on its own site. Each is counted in a sphere whose size follows the atom's shortest bond, so part of a change can come from that. The crystal's gap in r²SCAN+U is 1.58 eV, and the swap leaves no level deep in it, and no free electrons or holes.", "With a U, electrons can settle in several states. Those beside the swap weren't fully searched, and no start moved an electron between atoms, so a lower state may have been missed.", "A learned potential (PET-OMat) gave DFT its first guesses, and found no other low minimum by pushing the atoms around this pair, leaving aside any in which it goes back. Also relaxed: Ca2–Mn (3.16 Å), 0.16 eV higher; Ca2–Mn (3.11 Å), 0.38 eV higher; Ca2–Mn (3.24 Å) from a pushed guess, 0.52 eV higher; Ca2–Mn (3.24 Å) from its first guess, 0.65 eV higher; Ca1–Mn (3.25 Å), 1.11 eV higher; Ca1–Mn (3.37 Å) from its first guess, 1.16 eV higher; Ca1–Mn (3.10 Å), 1.18 eV higher; Ca1–Mn (3.23 Å), 1.19 eV higher; Ca1–Mn (3.37 Å) from a pushed guess, 1.53 eV higher."]}, "run_times": {"this_property": ["The learned potential PET-OMat, relaxations of a supercell with an antisite pair (96 atoms, 8 defect positions): 93 s on 16 vCPUs (AMD EPYC).", "r²SCAN+U relaxation in a fixed cell, 17 runs (96 atoms, 6 k-points, spin-polarised): from 43 s (6 steps) to 4.4 min (9 steps) on 16 vCPUs, summing to 38 min.", "r²SCAN+U single point, 19 runs (spin-polarised): from 30 s (24 atoms, 72 k-points) to 2.1 min (96 atoms, 18 k-points) on 16 vCPUs, summing to 23 min.", "r²SCAN+U single point (24 atoms, 24 k-points, spin-polarised): 39 s on 4 vCPUs (Intel Xeon).", "Together these used 17 vCPU-hours.", "Its runs, timed or not, include those on the perfect crystal."]}}